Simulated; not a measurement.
{"formula": "Mn3Rh", "space_group": "I4/mmm", "property": "orbital make-up of the electronic states", "method": {"name": "r²SCAN, with Löwdin's projections of the states", "program": "our DFT code", "known_error": "In our tests on 61 crystals, our DFT code and VASP agreed within 0.05 eV on a centre and 1 point on a share nine times in ten, but another choice of orbitals often changes a share by 10 to 60% of itself, and typically moves a centre by 0.1 eV, or by 0.3 for an early metal's d and 0.7 for a metal's p."}, "notes": ["Our DFT code projects the states on free atoms' orbitals, made orthogonal by Löwdin's method, and our own script averages over energy, so counts and shares are approximate.", "A shell's centre is the mean energy of the middle 80% of its filled states, over all its element's atoms, and its marks are the means around their 10% and 90% points. Its count includes its share of the bonds, so a formally empty shell has one too.", "Energies are from the Fermi level, and states are counted down to −12 eV. A shell may have gaps between its marks, so its centre is a mean and needn't be a level. Weight in a distant band can pull a mark far out, and the centre too.", "Densities of states are of both spins, and are converged to about 5%, except beside narrow peaks and in dips. Those at the Fermi level are averaged over about 0.1 eV, so beside a steep edge they take in its tail.", "The rest of the states lies in shells that aren't named, such as most elements' outer s, or in no orbital, as between the atoms. Most metals' empty p shells aren't projected on, so their neighbours' counts and shares take in part of that weight.", "The remaining notes are on the crystal's structure and ground state.", "r²SCAN can give a metal moments that are too large, or that the real one lacks, and can choose the wrong order.", "r²SCAN's large moments on Mn made several metals' volumes over 5% too large in our tests."], "caution": "The crystal's structure or ground state is in some doubt; see the notes after the results.", "values": {"filled_shells": {"Mn 3d": {"electrons_per_atom": 5.5, "centre_eV": -3.39, "lower_mark_eV": -4.9, "upper_mark_eV": -1.4}, "Rh 4d": {"electrons_per_atom": 8.5, "centre_eV": -2.86, "lower_mark_eV": -4.8, "upper_mark_eV": -1.3}}, "states_at_the_fermi_level_per_eV_per_atom": 0.43, "mean_states_per_eV_per_atom_in_ranges_from_the_fermi_level": {"−1.5 to 0 eV": 0.64, "−0.3 to 0 eV": 0.37, "0 to 0.3 eV": 0.52, "0 to 1.5 eV": 1.04}, "shares_at_the_fermi_level_percent": {"Mn 3d": 57, "Rh 4d": 14, "the rest": 29}, "states_at_the_fermi_level_per_eV_per_atom_of_its_element": {"Mn 3d": 0.33, "Rh 4d": 0.24}}, "structure": {"cell": {"a": 3.839, "c": 15.272}, "sites": [["Mn", "4c", 0, 0.5, 0], ["Mn", "4d", 0, 0.5, 0.25], ["Mn", "4e", 0, 0, 0.1222], ["Rh", "4e", 0, 0, 0.3761]], "relaxed_in": "r²SCAN", "starting_structure": "a calculated one from the Alexandria database"}, "ground_state": {"method": "r²SCAN", "program": "our DFT code", "energy_above_hull_meV_per_atom": 8, "magnetic_order": "ferrimagnetic"}, "notes_on_the_results": {"notes": ["Within 1.5 eV of the Fermi level the density of states, per eV and atom and averaged over about 0.1 eV, is highest (1.68) at +1.45 eV. Within 1.5 eV of the Fermi level it is lowest (0.34) at −0.25 eV.", "The remaining notes are on the crystal's structure and ground state.", "The crystal lies 8 meV per atom above another structure of this formula, a measured one (COD 1523211) in space group Pm-3m.", "A non-collinear magnetic order, of which none was calculated, is likely to be lower.", "In its magnetic order, a distortion shifts atoms by up to 0.02 Å, which is averaged out in the structure that is given."]}, "run_times": {"this_property": ["Our DFT code, r²SCAN single point with density of states (8 atoms, 10×10×10 k-mesh, 18×18×18 k-mesh for the density of states, spin-polarised): 53 s on 16 vCPUs (AMD EPYC)."]}}